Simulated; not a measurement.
{"formula": "KCePuS4", "space_group": "Imma", "property": "electric field gradients and quadrupole couplings", "method": {"name": "r²SCAN+rVV10", "program": "dft", "known_error": "In our tests on 74 crystals, none a known magnet or with a U, 83 quadrupole couplings lay typically 10% from the measured ones, but small ones can be far off, and in four salts with nearly degenerate d orbitals Fe's Mössbauer splittings were mostly 1.6 to 3 times too large."}, "notes": ["The gradients are for atoms at rest. Vzz is the tensor's principal value of largest size. A coupling is the size of eQVzz/h, for the isotope's tabulated quadrupole moment Q (Stone, IAEA, INDC(NDS)-0833, 2021). A site's number counts its element's sites in the structure's order.", "Spin–orbit coupling is left out, which can move the gradients at and beside Ce and Pu. In our tests it moved some heavy elements' by next to nothing, and Bi's in Bi₂Se₃ by over half.", "The gradients are those of the magnetic state, whose order, uneven filling of the orbitals or slight distortion can give a site a gradient or an asymmetry that the structure's symmetry forbids. Where it makes a site's atoms differ, the largest is given. An NQR line leaves out the hyperfine field of that order, which would split it.", "The remaining notes are on the crystal's structure and ground state.", "r²SCAN leaves the 4f electron of trivalent Ce at the Fermi level, which can make an insulator a metal. A partly filled 4f shell has several states in r²SCAN, and a calculation can end in one that is up to 0.1 eV per atom above the lowest.", "A partly filled 5f shell has several states in r²SCAN, and a calculation can end in one that is up to 0.1 eV per atom above the lowest, with another gap and another ranking of the magnetic orders.", "r²SCAN puts the filled 5f levels of plutonium too high and the empty ones too low, which can close a gap, and then makes its magnetic order unreliable.", "r²SCAN+rVV10 can give a metal moments that are too large, or that the real one lacks, and can choose the wrong order."], "caution": "Some of these results are doubtful; see the notes after them.", "values": {"sites": {"K": {"Vzz_1e21_V_per_m2": -0.22, "asymmetry": 0.16, "Vzz_axis": "along b", "isotope": "39K", "quadrupole_coupling_size_MHz": 0.325, "highest_NQR_line_MHz": 0.163}, "Ce": {"Vzz_1e21_V_per_m2": null}, "Pu": {"Vzz_1e21_V_per_m2": null}, "S1": {"Vzz_1e21_V_per_m2": -1.28, "asymmetry": 0.61, "isotope": "33S", "quadrupole_coupling_size_MHz": 2.15, "highest_NQR_line_MHz": 1.14}, "S2": {"Vzz_1e21_V_per_m2": -1.48, "asymmetry": 0.62, "isotope": "33S", "quadrupole_coupling_size_MHz": 2.48, "highest_NQR_line_MHz": 1.32}}}, "structure": {"cell": {"a": 8.413, "b": 8.504, "c": 11.872}, "sites": [["K", "4e", 0, 0.25, 0.6269], ["Ce", "4a", 0, 0, 0], ["Pu", "4c", 0.25, 0.25, 0.25], ["S", "8h", 0, 0.0431, 0.2341], ["S", "8i", 0.214, 0.25, 0.0203]], "relaxed_in": "r²SCAN+rVV10", "starting_structure": "a calculated one from the Alexandria database"}, "ground_state": {"method": "r²SCAN+rVV10", "program": "dft", "energy_above_hull_meV_per_atom": 88, "magnetic_order": "ferromagnetic", "kind_of_order_is_decided_in_this_method": false}, "notes_on_the_results": {"notes": ["In 10²¹ V/m², Vzz comes out as −9.67 (asymmetry 0.12) at Ce and −25.4 (asymmetry 0.35) at Pu. That isn't given as a value, since the f shell may be partly filled, and this calculation can't be relied on for which of its orbitals are filled.", "At K, a coarser mesh of k-points changes the gradient by 12%.", "At S1 and S2, a coarser mesh of k-points may change the gradient by up to a quarter, or by 0.04 × 10²¹ V/m² where it is small.", "The remaining notes are on the crystal's structure and ground state.", "The ground state's moments on plutonium are the spins alone, without the orbital moments that spin–orbit coupling brings. The real moments on plutonium, and their order, may be quite different, or they may vanish.", "The magnetic order is undecided, since the lowest states are too close to rank with confidence.", "Spin–orbit coupling takes the ground state's density of states at the Fermi level from 1.50 to 1.93 per eV per atom. So large a change may come from a sharp peak, and is then unreliable."]}, "run_times": {"this_property": ["r²SCAN+rVV10 single point with electric field gradients, 2 runs (14 atoms, spin-polarised): 2.9 min (6×6×6 k-mesh) and 12 min (8×8×8 k-mesh) on 16 vCPUs (Intel Xeon)."]}}